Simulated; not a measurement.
{"material": "V₃Sn on Ge(110)", "family": "metallic compounds on silicon and germanium", "design": {"semiconductor": "Ge", "face": "(110)", "contact": "V3Sn"}, "name": "V₃Sn on Ge(110)", "semiconductor": "Ge", "semiconductor_face": "(110)", "contact": "V3Sn", "contact_structure": "relaxed from COD 1540204", "contact_space_group": "Pm-3n", "spin": "none, so any magnetic order is left out", "terminating_element": null, "segregated_element": null, "method": "Periodic cells of alternating semiconductor and contact, each with two interfaces and its own orientation of the contact, which takes the strain. The learned potential PET-MAD chose each cell's endings and arrangement. Our DFT code then relaxed all but the semiconductor's middle in r²SCAN (PAW, 480 eV). A barrier joins r²SCAN's Fermi level to the bulk's HSE06 band edges through the electrostatic potential in that middle, with spin–orbit coupling in the valence edge. It and the interface energy are means of the cell's two interfaces. The interface energy is against the bulk semiconductor and the strained contact, whose strain energy is the learned potential's, at the chemical potentials given, which are in the middle of any range that is left free, and against the pure element for any added atoms. That with no reservoir has each cell at the potentials that favour it least, of those that the two crystals allow. A relaxation has settled once its forces are under 0.12 eV/Å and the next step promises under 0.03 eV, or once they are under 0.35 eV/Å and two steps have gained under 0.03 eV.", "check_against_measurements": {"summary": "This method failed its comparison with measurements on such contacts. Against published barriers of 12 compound contacts on Si and Ge, half of them sputtered nitrides and most with one reading, it was 0.30 eV off (root mean square). The difference between two contacts was 0.36 eV off, which is worse than the 0.26 eV of predicting none, and had the right sign in only 7 of 18 pairs that differ by 0.2 eV or more. Three of the nitrides, including the worst miss, had an amorphous layer at the interface, which the calculation lacks, but it fails without them too. SiGe and interface energies are unchecked. So these values are this method's, and aren't known to be a real contact's.", "properties": {}}, "known_limit": "In the comparison with measurements, six of the seven contacts on Ge whose electron barriers were calculated under 0.35 eV measure 0.49 to 0.60 eV. So a low calculated electron barrier on Ge, or a high one for holes, is probably not a real contact's.", "notes": ["every interface is clean and at 0 K; the search lets the outer 3 to 4 Å of each crystal mix, which for a reactive metal can take up most or all of the contact, as that may be only 11 Å thick", "the search is short and can miss the lowest arrangement, and the barriers have no image lowering or band bending", "the k-mesh is shifted to leave out the zone's centre, so states at a band's very edge aren't sampled; a negative barrier means that the Fermi level lies in the band, and its size is rough", "VASP supplied the band edges' small steps from the k-mesh to the true extrema, and the spin–orbit shift"], "caution": "Some of these results are doubtful; see the notes after them.", "electron_barrier_eV": 0.6, "hole_barrier_eV": 0.06, "hse06_band_gap_eV": 0.65, "interface_energy_J_per_m2": 0.72, "interface_energy_with_no_reservoir_J_per_m2": 0.8, "values_are": "means over the cells", "cells_without_a_result": 0, "barrier_standard_error_eV": 0.14, "barrier_standard_error_is": "from the 0.14 eV by which such a contact's cells usually scatter", "chemical_potentials_against_the_elements_eV": {"Ge": 0.0, "V": -0.09, "Sn": -0.27}, "cells": [{"contact_face": "(110)", "contact_strains_percent": [-0.4, -0.4], "area_angstrom2": 68.3, "formula": "Ge78Sn13V46", "electron_barrier_eV": 0.6, "hole_barrier_eV": 0.06, "interface_energy_J_per_m2": 0.72, "rough_electron_barriers_at_the_semiconductors_upper_and_lower_faces_from_the_field_in_its_middle_eV": [0.68, 0.51], "k_mesh": [4, 4, 1], "largest_force_eV_per_angstrom": 0.103, "relaxation_settled": true, "thickest_mixed_layer_angstrom": 1.7, "contact_atoms": 59, "contact_atoms_over_3.6_angstrom_from_the_semiconductors": 34, "structure_from_the_learned_potential": {"lattice_angstrom": [[4.013, 5.676, 0.0], [-8.027, 5.676, 0.0], [-0.175, 1.912, 38.196]], "species": ["Sn", "Sn", "Sn", "Sn", "V", "V", "V", "V", "V", "V", "V", "V", "Ge", "V", "V", "Sn", "Ge", "Ge", "Ge", "Ge", "Ge", "Ge", "Ge", "Ge", "Ge", "Ge", "Ge", "Ge", "Ge", "Ge", "Ge", "Ge", "Ge", "Ge", "Ge", "Ge", "Ge", "Ge", "Ge", "Ge", "Ge", "Ge", "Ge", "Ge", "Ge", "Ge", "Ge", "Ge", "Ge", "Ge", "Ge", "Ge", "Ge", "Ge", "Ge", "Ge", "Ge", "Ge", "Ge", "Ge", "Ge", "Ge", "Ge", "Ge", "Ge", "Ge", "Ge", "Ge", "Ge", "Ge", "Ge", "Ge", "Ge", "Ge", "Ge", "Ge", "Ge", "Ge", "Ge", "Ge", "Ge", "Ge", "Ge", "Ge", "Ge", "Ge", "Ge", "Ge", "V", "Ge", "Ge", "Ge", "Ge", "V", "V", "V", "Ge", "V", "V", "V", "V", "V", "V", "V", "V", "Sn", "Sn", "Sn", "Sn", "V", "V", "V", "V", "V", "V", "V", "V", "V", "V", "V", "V", "Sn", "Sn", "Sn", "Sn", "V", "V", "V", "V", "V", "V", "V", "V", "V", "V", "V", "V"], "cartesian_positions_angstrom": [[-1.013, 1.136, -15.816], [-1.121, 5.329, -15.708], [-5.169, 8.158, -15.664], [-5.12, 3.924, -15.578], [-3.642, 6.008, -14.806], [-2.582, 3.223, -14.74], [0.415, 3.309, -14.565], [-6.658, 6.001, -14.5], [0.937, 6.157, -14.148], [-1.019, 7.443, -13.953], [2.914, 4.69, -13.968], [-3.112, 8.769, -13.929], [-0.836, 1.601, -13.179], [-1.411, 4.453, -13.108], [-4.606, 4.623, -12.87], [-5.526, 7.811, -12.684], [-2.823, 6.434, -12.572], [-3.128, 2.522, -12.299], [0.931, 4.566, -12.268], [-3.233, 10.587, -12.213], [-1.755, 8.537, -11.594], [-4.178, 5.529, -10.254], [1.88, 7.149, -10.144], [0.053, 0.203, -10.076], [0.032, 5.492, -10.074], [-5.937, 7.257, -10.043], [-2.053, 6.884, -9.811], [-3.987, 10.017, -8.087], [-4.027, 4.263, -8.079], [-2.037, 2.819, -8.06], [0.01, 4.196, -8.004], [-5.959, 8.568, -8.002], [-2.014, 8.525, -7.975], [-2.007, 7.095, -6.02], [-6.02, 7.095, -6.02], [2.007, 7.095, -6.02], [-4.013, 5.676, -6.02], [-8.027, 5.676, -6.02], [0.0, 5.676, -6.02], [-4.013, 4.257, -4.013], [-4.013, 9.932, -4.013], [0.0, 4.257, -4.013], [-2.007, 8.514, -4.013], [-6.02, 8.514, -4.013], [-2.007, 2.838, -4.013], [-2.007, 7.095, -2.007], [-6.02, 7.095, -2.007], [2.007, 7.095, -2.007], [-4.013, 5.676, -2.007], [-8.027, 5.676, -2.007], [0.0, 5.676, -2.007], [-4.013, 4.257, 0.0], [-4.013, 9.932, 0.0], [0.0, 4.257, 0.0], [-2.007, 8.514, 0.0], [-6.02, 8.514, 0.0], [-2.007, 2.838, 0.0], [-2.007, 7.095, 2.007], [-6.02, 7.095, 2.007], [2.007, 7.095, 2.007], [-4.013, 5.676, 2.007], [-8.027, 5.676, 2.007], [0.0, 5.676, 2.007], [-4.013, 4.257, 4.013], [-4.013, 9.932, 4.013], [0.0, 4.257, 4.013], [-2.007, 8.514, 4.013], [-6.02, 8.514, 4.013], [-2.007, 2.838, 4.013], [-2.007, 7.095, 6.02], [-6.02, 7.095, 6.02], [2.007, 7.095, 6.02], [-4.013, 5.676, 6.02], [-8.027, 5.676, 6.02], [0.0, 5.676, 6.02], [0.002, 4.194, 7.92], [-3.997, 4.272, 8.042], [-4.037, 9.898, 8.053], [-2.022, 2.831, 8.038], [-2.001, 8.52, 8.083], [-6.028, 8.446, 8.074], [-0.001, 5.771, 9.79], [-3.885, 5.648, 10.091], [-6.058, 6.932, 10.098], [-4.171, 11.16, 10.181], [-1.919, 1.551, 10.181], [-1.982, 7.285, 10.256], [-0.432, 3.938, 11.44], [2.313, 3.516, 11.492], [-3.288, 4.395, 12.171], [-3.431, 8.383, 12.27], [0.682, 1.66, 12.372], [0.962, 5.871, 12.402], [-1.814, 2.364, 12.783], [-0.886, 7.77, 12.834], [3.397, 5.022, 12.89], [-5.685, 5.28, 13.099], [-1.258, 5.19, 13.723], [0.795, 3.757, 13.822], [-5.298, 7.948, 13.877], [-3.322, 6.456, 13.948], [-3.87, 3.681, 14.562], [-2.776, 9.317, 14.633], [0.216, 0.911, 14.723], [1.282, 6.594, 14.702], [-1.297, 3.066, 15.462], [-1.253, 7.236, 15.536], [2.774, 4.422, 15.568], [-5.327, 5.828, 15.722], [0.248, 5.125, 16.403], [-3.743, 7.97, 16.45], [1.185, 2.324, 16.443], [-2.794, 5.131, 16.387], [-3.317, 10.775, 17.365], [0.748, 7.985, 17.246], [2.771, 6.602, 17.252], [-1.304, 9.317, 17.325], [-0.757, 3.718, 18.14], [-4.778, 6.57, 18.267], [2.241, 3.702, 18.195], [-1.785, 6.556, 18.161], [0.753, 5.867, 18.99], [-3.285, 8.672, 19.105], [0.727, 1.57, 19.072], [-3.284, 4.415, 19.016], [-1.786, 2.29, 19.857], [-5.784, 5.125, 19.967], [3.231, 5.139, 19.942], [-0.759, 7.966, 19.901], [-5.298, 7.931, 20.834], [-1.255, 5.169, 20.708], [0.781, 3.754, 20.701], [-3.318, 6.512, 20.802], [1.236, 6.548, 21.67], [-2.801, 9.41, 21.714], [0.259, 0.856, 21.742], [-3.776, 3.72, 21.663]]}, "structure_relaxed_in_r2scan": {"lattice_angstrom": [[4.013, 5.676, 0.0], [-8.027, 5.676, 0.0], [-0.16, 1.923, 38.15]], "species": ["Sn", "Sn", "Sn", "Sn", "V", "V", "V", "V", "V", "V", "V", "V", "Ge", "V", "V", "Sn", "Ge", "Ge", "Ge", "Ge", "Ge", "Ge", "Ge", "Ge", "Ge", "Ge", "Ge", "Ge", "Ge", "Ge", "Ge", "Ge", "Ge", "Ge", "Ge", "Ge", "Ge", "Ge", "Ge", "Ge", "Ge", "Ge", "Ge", "Ge", "Ge", "Ge", "Ge", "Ge", "Ge", "Ge", "Ge", "Ge", "Ge", "Ge", "Ge", "Ge", "Ge", "Ge", "Ge", "Ge", "Ge", "Ge", "Ge", "Ge", "Ge", "Ge", "Ge", "Ge", "Ge", "Ge", "Ge", "Ge", "Ge", "Ge", "Ge", "Ge", "Ge", "Ge", "Ge", "Ge", "Ge", "Ge", "Ge", "Ge", "Ge", "Ge", "Ge", "Ge", "V", "Ge", "Ge", "Ge", "Ge", "V", "V", "V", "Ge", "V", "V", "V", "V", "V", "V", "V", "V", "Sn", "Sn", "Sn", "Sn", "V", "V", "V", "V", "V", "V", "V", "V", "V", "V", "V", "V", "Sn", "Sn", "Sn", "Sn", "V", "V", "V", "V", "V", "V", "V", "V", "V", "V", "V", "V"], "cartesian_positions_angstrom": [[-1.008, 1.154, -15.8], [-1.152, 5.337, -15.684], [-5.2, 8.172, -15.638], [-5.135, 3.906, -15.597], [-3.695, 6.008, -14.803], [-2.619, 3.224, -14.73], [0.394, 3.33, -14.553], [-6.631, 5.986, -14.478], [0.926, 6.155, -14.126], [-1.037, 7.453, -13.914], [2.888, 4.7, -13.933], [-3.112, 8.779, -13.919], [-0.824, 1.616, -13.191], [-1.397, 4.443, -13.09], [-4.617, 4.626, -12.869], [-5.495, 7.81, -12.62], [-2.823, 6.411, -12.587], [-3.117, 2.531, -12.287], [0.946, 4.536, -12.256], [-3.251, 10.574, -12.189], [-1.765, 8.562, -11.585], [-4.158, 5.519, -10.246], [1.88, 7.143, -10.135], [0.048, 0.189, -10.052], [0.034, 5.504, -10.058], [-5.93, 7.222, -10.012], [-2.054, 6.904, -9.809], [-3.986, 10.007, -8.067], [-4.007, 4.263, -8.076], [-2.029, 2.816, -8.047], [0.006, 4.196, -7.997], [-5.967, 8.567, -7.993], [-2.001, 8.528, -7.961], [-2.007, 7.095, -6.02], [-6.02, 7.095, -6.02], [2.007, 7.095, -6.02], [-4.013, 5.676, -6.02], [-8.027, 5.676, -6.02], [0.0, 5.676, -6.02], [-4.013, 4.257, -4.013], [-4.013, 9.932, -4.013], [0.0, 4.257, -4.013], [-2.007, 8.514, -4.013], [-6.02, 8.514, -4.013], [-2.007, 2.838, -4.013], [-2.007, 7.095, -2.007], [-6.02, 7.095, -2.007], [2.007, 7.095, -2.007], [-4.013, 5.676, -2.007], [-8.027, 5.676, -2.007], [0.0, 5.676, -2.007], [-4.013, 4.257, 0.0], [-4.013, 9.932, 0.0], [0.0, 4.257, 0.0], [-2.007, 8.514, 0.0], [-6.02, 8.514, 0.0], [-2.007, 2.838, 0.0], [-2.007, 7.095, 2.007], [-6.02, 7.095, 2.007], [2.007, 7.095, 2.007], [-4.013, 5.676, 2.007], [-8.027, 5.676, 2.007], [0.0, 5.676, 2.007], [-4.013, 4.257, 4.013], [-4.013, 9.932, 4.013], [0.0, 4.257, 4.013], [-2.007, 8.514, 4.013], [-6.02, 8.514, 4.013], [-2.007, 2.838, 4.013], [-2.007, 7.095, 6.02], [-6.02, 7.095, 6.02], [2.007, 7.095, 6.02], [-4.013, 5.676, 6.02], [-8.027, 5.676, 6.02], [0.0, 5.676, 6.02], [-0.017, 4.181, 7.91], [-4.019, 4.285, 8.033], [-4.038, 9.886, 8.038], [-2.054, 2.832, 8.034], [-2.004, 8.511, 8.082], [-6.038, 8.45, 8.062], [-0.001, 5.745, 9.786], [-3.885, 5.656, 10.105], [-6.09, 6.9, 10.078], [-4.207, 11.174, 10.144], [-1.945, 1.552, 10.176], [-1.978, 7.297, 10.27], [-0.434, 3.924, 11.475], [2.352, 3.578, 11.429], [-3.237, 4.412, 12.187], [-3.418, 8.414, 12.232], [0.757, 1.673, 12.358], [1.001, 5.828, 12.413], [-1.777, 2.345, 12.782], [-0.802, 7.774, 12.84], [3.427, 5.029, 12.863], [-5.649, 5.28, 13.084], [-1.213, 5.214, 13.749], [0.795, 3.747, 13.861], [-5.258, 7.957, 13.872], [-3.303, 6.497, 13.97], [-3.848, 3.678, 14.546], [-2.779, 9.31, 14.622], [0.211, 0.93, 14.719], [1.28, 6.595, 14.69], [-1.297, 3.064, 15.482], [-1.236, 7.259, 15.556], [2.785, 4.437, 15.571], [-5.331, 5.814, 15.706], [0.241, 5.13, 16.398], [-3.757, 7.941, 16.398], [1.206, 2.316, 16.414], [-2.79, 5.148, 16.343], [-3.31, 10.803, 17.351], [0.753, 7.993, 17.255], [2.775, 6.599, 17.253], [-1.296, 9.338, 17.318], [-0.749, 3.739, 18.158], [-4.791, 6.575, 18.236], [2.231, 3.724, 18.193], [-1.763, 6.563, 18.183], [0.767, 5.889, 19.005], [-3.297, 8.672, 19.06], [0.732, 1.587, 19.065], [-3.287, 4.43, 18.994], [-1.777, 2.32, 19.845], [-5.801, 5.12, 19.911], [3.256, 5.131, 19.929], [-0.784, 7.984, 19.868], [-5.278, 7.961, 20.83], [-1.268, 5.181, 20.697], [0.78, 3.764, 20.686], [-3.315, 6.526, 20.752], [1.26, 6.601, 21.692], [-2.824, 9.433, 21.682], [0.252, 0.87, 21.728], [-3.751, 3.706, 21.653]]}}], "notes_on_the_results": {"notes": ["at hole barriers under 0.02 eV the Fermi level is inside r²SCAN's own valence band, whose holes may hold the barrier up", "in its cell the two crystals have mixed, so the interface isn't abrupt: the barrier there is that of the mixed layer found, and not of the contact's own crystal and face, and the interface energy includes the heat of that reaction, as far as this thin cell and short search let it go", "the search could add or remove atoms at the chemical potentials given, as if from a reservoir, and the interface energy includes what that gained; had the two crystals been their only source, with pure elements left over, the same cells would give 0.80 J/m², or less if those elements reacted in turn"]}, "run_times": ["structure search with the learned potential PET-MAD (137 atoms): 707 s on 16 vCPUs (AMD EPYC).", "r²SCAN relaxation in our DFT code (137 atoms): 158 s on 16 vCPUs (Intel Xeon).", "r²SCAN single point in our DFT code (137 atoms): 1,252 s on 16 vCPUs (AMD EPYC)."]}